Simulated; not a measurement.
{"formula": "Fe5Zn3", "space_group": "Cmmm", "property": "optical response and colour of a metal", "method": {"name": "r²SCAN", "program": "dft", "known_error": "In our tests on 21 metals, its reflectance near 633 nm missed the measured one by 4 percentage points in the median, but by 19 to 28 in copper, TiN and AuAl₂, and in an earlier test by 38 in VN."}, "notes": ["The spectrum is that of independent particles, without local fields or spin–orbit coupling. The free electrons' damping isn't calculated, but taken as 0.1 eV. The transitions between bands are smeared by 0.1 eV, and their lifetimes, which would smooth peaks and dips, are left out.", "A reflectance is a flat surface's at normal incidence, and the colour is that of its mirror reflection in daylight. They and ε are means over polarisations. The film is free-standing and has that mean ε, and the sunlight is AM1.5G. The sphere is far smaller than the wavelength, and a value for a range is a mean over photon energy.", "These are the figures of the magnetic order that is given, and can change much with that order. The plasma energy and colour can be far off if the moments are false.", "The lowest plasmon is taken as the first energy at which ε₁ rises through zero with an ε₂ under 2, or under 5 if that zero is sharp. The strongest peak of energy loss can lie far higher. Over 8 eV ε₁ often grazes zero, so the plasmon can be many eV wide, and another zero could have counted. Its energy hasn't been tested against measurement.", "The remaining notes are on the crystal's structure and ground state.", "r²SCAN puts the magnetic metals Cr, Fe and Co too low in energy beside many of their compounds, so one that has been made can seem unstable, most of all where that element is among its competing phases.", "r²SCAN can give a metal moments that are too large, or that the real one lacks, and can choose the wrong order."], "structure": {"cell": {"a": 7.532, "b": 7.38, "c": 3.553}, "sites": [["Fe", "2a", 0, 0, 0], ["Fe", "4e", 0.25, 0.25, 0], ["Fe", "4h", 0.2465, 0, 0.5], ["Zn", "2b", 0.5, 0, 0], ["Zn", "4j", 0, 0.2467, 0.5]], "relaxed_in": "r²SCAN", "starting_structure": "a calculated one from the Alexandria database"}, "values": {"unscreened_plasma_energy_of_free_electrons_eV": 5.27, "least_unscreened_plasma_energy_over_polarisations_eV": 4.78, "polarisation_of_plasmon_and_onset": "along a", "lowest_plasmon_eV": 15.04, "interband_onset_eV": null, "reflectance_percent": {"450 nm": 53, "550 nm": 61, "633 nm": 64, "650 nm": 64}, "permittivity_at_633_nm": {"ε1": -8.7, "ε2": 21}, "interband_ε2": {"0.5 eV": 75, "0.75 eV": 43, "1 eV": 30, "1.25 eV": 26, "1.5 eV": 26, "2 eV": 19, "3 eV": 11, "5 eV": 6.2}, "plasmonic_quality_−ε1/ε2_at_633_nm": 0.42, "colour_CIELAB": {"L*": 82, "a*": -1, "b*": 7, "C*": 7}, "sunlight_absorbed_by_an_opaque_piece_percent": 35, "daylight_through_a_10_nm_film_percent": 25, "width_of_hyperbolic_range_eV": 0.0, "absorption_of_a_small_sphere_in_water_um2_per_um3": {"400 to 700 nm": 19, "700 to 1350 nm": 4.7}, "mean_interband_ε2_from_800_to_2500_nm": 36}, "ground_state": {"method": "r²SCAN", "program": "dft", "energy_above_hull_meV_per_atom": 21, "magnetic_order": "ferromagnetic"}, "notes_on_the_results": {"notes": ["The free electrons' plasma energy is 5.27 eV (5.7 along a, 4.8 along b and 5.3 along c). The plasmon is given for light polarised along a, where the crystal conducts best. That polarisation's ε₁ first rises through zero at 5.28 eV, but with an ε₂ of 6.0 that is too damped to count as a plasmon. The lowest zero that is sharp, or has little loss, is the plasmon at 15.04 eV.", "For light polarised along a, the ε₂ of the transitions between bands is already over 1 at 0.3 eV, the lowest energy that is looked at, so no onset is given. A clear window, in which it stays under 1 just above the plasmon, is looked for only where the plasmon lies under 5 eV.", "At 633 nm, depending on the polarisation, it reflects 63% along a, 63% along b and 65% along c, a contrast of 3 points by the unrounded values.", "The absorption of a small sphere of it in water has no strong, clear peak between 0.5 and 5 eV, but rises to 65 μm² per μm³ by 5 eV. The sphere's plasmon needs ε₁ near −3.5 and a small ε₂.", "From 5.35 eV to 5.91 eV, ε₁ is negative for one polarisation and positive for another, and that is the widest of several such stretches. But to count as hyperbolic it has to be larger in size than ε₂ in both, and no such range is 0.05 eV wide. Within that stretch it comes nearest at 5.65 eV, where ε is −0.25 + 6.4i along a, −0.03 + 6.9i along b and 0.28 + 7.0i along c."]}, "run_times": {"this_property": ["r²SCAN single point with independent-particle optics (8 atoms, 900 k-points, 58 empty bands, k·p interpolation between the k-points, spin-polarised): 41 min on 16 vCPUs (AMD EPYC)."]}}